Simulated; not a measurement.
{"series": "Exchange of hydroxide, oxide or water for C₂H₅NO₂, to give As(V) with n × glycinate, at a net charge of −1", "what_changes": "the number of ligands, n", "about": "These values are gathered from the members' own records, and the series may have further members that aren't given here. A pair of members is compared in the methods that have both. The methods disagree on it if two put it in opposite orders, each by more than any stated margin, and it's otherwise too close to tell if one is within that margin. Signs are counted likewise. A percentage is null where the mean size is within the margin. Agreement between methods doesn't show that they're right.", "quantities": [{"quantity": "log₁₀ K of exchange, with 12 outer waters", "methods_and_checks": ["Single points in def2-TZVPD and SMD water, with any CCSD(T) in a local approximation (DLPNO) and near its basis limit, on B3LYP-D4's structures and vibrations of the lowest forms that a learned potential proposed, at 25 °C. Any CCSD(T) has ωB97M-V's outer waters. All methods share their arrangements, which scatter by about 6 kJ/mol a solute, so small differences between members may be chance. We found too few measured constants of this sort to check it. As a rough guide, this is the check of our binding constants. Against 553 binding constants that were measured, or follow from measured constants, ωB97M-V's values with 12 outer waters were 2.5 powers of ten off on average (50% of their mean size), with a mean error of +1.8."], "members": [{"member": "n = 1", "note": "[AsO₂(OH)₂]⁻ + C₂H₅NO₂ + H₂O ⇌ [As(C₂H₄NO₂)(OH)₅]⁻.", "ωB97M-V": -9.1, "PBE0-D3(BJ)": -12.5, "r²SCAN-D4": -10.7, "CCSD(T)": -15.1}, {"member": "n = 2", "note": "[As(C₂H₄NO₂)(OH)₅]⁻ + C₂H₅NO₂ ⇌ [AsO(C₂H₄NO₂)₂(OH)₂]⁻ + 2 H₂O.", "ωB97M-V": -7.7, "PBE0-D3(BJ)": -4.8, "r²SCAN-D4": -7.1, "CCSD(T)": -3.3}], "agreement": {"margin": 0.5, "all methods": {"on_each_member's_sign": {"agree": 2, "disagree": 0}, "on_each_pair's_order": {"agree": 1, "disagree": 0}}, "PBE0-D3(BJ) against ωB97M-V": {"on_each_member's_sign": {"agree": 2, "disagree": 0}, "on_each_pair's_order": {"agree": 1, "disagree": 0}, "mean_difference": -0.25, "mean_absolute_difference_as_percent_of_the_mean_size": 37.5, "mean_absolute_difference_in_changes_between_members_as_percent_of_their_mean_size": 450.0}, "r²SCAN-D4 against ωB97M-V": {"on_each_member's_sign": {"agree": 2, "disagree": 0}, "on_each_pair's_order": {"agree": 1, "disagree": 0}, "mean_difference": -0.5, "mean_absolute_difference_as_percent_of_the_mean_size": 13.1, "mean_absolute_difference_in_changes_between_members_as_percent_of_their_mean_size": 157.1}, "CCSD(T) against ωB97M-V": {"on_each_member's_sign": {"agree": 2, "disagree": 0}, "on_each_pair's_order": {"agree": 1, "disagree": 0}, "mean_difference": -0.8, "mean_absolute_difference_as_percent_of_the_mean_size": 61.9, "mean_absolute_difference_in_changes_between_members_as_percent_of_their_mean_size": 742.9}}}, {"quantity": "log₁₀ K of exchange, with no outer waters", "methods_and_checks": ["Single points in def2-TZVPD and SMD water, with any CCSD(T) in a local approximation (DLPNO) and near its basis limit, on B3LYP-D4's structures and vibrations of the lowest forms that a learned potential proposed, at 25 °C. Each species' form was chosen by ωB97M-V, allowing for outer waters, and so needn't be its lowest without them, or in another method. We found too few measured constants of this sort to check it. As a rough guide, this is the check of our binding constants. Against 553 binding constants that were measured, or follow from measured constants, ωB97M-V's values with no outer waters were 9.3 powers of ten off on average (185% of their mean size), with a mean error of +9.3."], "members": [{"member": "n = 1", "note": "[AsO₂(OH)₂]⁻ + C₂H₅NO₂ + H₂O ⇌ [As(C₂H₄NO₂)(OH)₅]⁻.", "ωB97M-V": -8.5, "PBE0-D3(BJ)": -8.9, "r²SCAN-D4": -7.1, "LC-ωPBE-D3(BJ)": -9.3, "CCSD(T)": -14.5}, {"member": "n = 2", "note": "[As(C₂H₄NO₂)(OH)₅]⁻ + C₂H₅NO₂ ⇌ [AsO(C₂H₄NO₂)₂(OH)₂]⁻ + 2 H₂O.", "ωB97M-V": -2.5, "PBE0-D3(BJ)": -0.2, "r²SCAN-D4": -2.2, "LC-ωPBE-D3(BJ)": -1.4, "CCSD(T)": 1.9}], "agreement": {"margin": 0.5, "all methods": {"on_each_member's_sign": {"agree": 1, "disagree": 1}, "on_each_pair's_order": {"agree": 1, "disagree": 0}}, "PBE0-D3(BJ) against ωB97M-V": {"on_each_member's_sign": {"agree": 1, "disagree": 0, "too_close_to_tell": 1}, "on_each_pair's_order": {"agree": 1, "disagree": 0}, "mean_difference": 0.95, "mean_absolute_difference_as_percent_of_the_mean_size": 24.5, "mean_absolute_difference_in_changes_between_members_as_percent_of_their_mean_size": 45.0}, "r²SCAN-D4 against ωB97M-V": {"on_each_member's_sign": {"agree": 2, "disagree": 0}, "on_each_pair's_order": {"agree": 1, "disagree": 0}, "mean_difference": 0.85, "mean_absolute_difference_as_percent_of_the_mean_size": 15.5, "mean_absolute_difference_in_changes_between_members_as_percent_of_their_mean_size": 18.3}, "LC-ωPBE-D3(BJ) against ωB97M-V": {"on_each_member's_sign": {"agree": 2, "disagree": 0}, "on_each_pair's_order": {"agree": 1, "disagree": 0}, "mean_difference": 0.15, "mean_absolute_difference_as_percent_of_the_mean_size": 17.3, "mean_absolute_difference_in_changes_between_members_as_percent_of_their_mean_size": 31.7}, "CCSD(T) against ωB97M-V": {"on_each_member's_sign": {"agree": 1, "disagree": 1}, "on_each_pair's_order": {"agree": 1, "disagree": 0}, "mean_difference": -0.8, "mean_absolute_difference_as_percent_of_the_mean_size": 94.5, "mean_absolute_difference_in_changes_between_members_as_percent_of_their_mean_size": 173.3}}}, {"quantity": "the product's shortest bond from the centre to that ligand, in Å", "methods_and_checks": ["B3LYP-D4 in C-PCM water, with no outer waters. Each species' form was chosen by ωB97M-V, allowing for outer waters, and so needn't be its lowest without them, or in another method."], "members": [{"member": "n = 1", "note": "In [As(C₂H₄NO₂)(OH)₅]⁻.", "B3LYP-D4": 2.122}, {"member": "n = 2", "note": "In [AsO(C₂H₄NO₂)₂(OH)₂]⁻.", "B3LYP-D4": 2.085}]}]}